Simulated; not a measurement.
{"formula": "Cu2Ga2SeS3", "space_group": "C2", "property": "shifts of the vibrations at Γ with pressure", "method": {"name": "harmonic modes at Γ, from force constants by perturbation theory in r²SCAN, in cells with 2% less and more volume, with the shape and atoms relaxed", "program": "The DFT code, with our own scripts for the modes and their slopes", "known_error": "In our tests on 14 insulators without moments, half of 62 measured slopes, all under 10 cm⁻¹ per GPa, were met within 0.4, and nine in ten within 1.1."}, "notes": ["A Grüneisen parameter is −d ln ν/d ln V, and a slope is that times the frequency over the bulk modulus, both at zero pressure and 0 K.", "In our tests, two codes' Grüneisen parameters differed by up to 0.15 for lines above 170 cm⁻¹, and mostly by up to 0.4 for those from 90 to 150, and none under 90 was compared. For a line near 90 cm⁻¹ that pressure softens fast, they were −5.9 and −4.4.", "Polar modes are taken at their transverse frequencies.", "The cell's angles change too, so the axes' changes needn't add up to the volume's.", "The remaining notes are on the crystal's structure and ground state.", "r²SCAN puts Cu's and Ag's filled d levels too high, so such a compound's gap is typically 0.6 to 1.1 eV too narrow, and can close."], "structure": {"cell": {"a": 11.926, "b": 5.38, "c": 5.397, "beta": 116.67}, "sites": [["Cu", "4c", 0.1324, 0, 0.8679], ["Ga", "4c", 0.1267, 0.4804, 0.3825], ["Se", "2a", 0, 0.7444, 0], ["S", "2b", 0, 0.2353, 0.5], ["S", "4c", 0.2498, 0.2355, 0.2522]], "relaxed_in": "r²SCAN", "starting_structure": "a calculated one from the Open Quantum Materials Database"}, "values": {"highest_mode_slope_cm-1_per_GPa": 6.7, "highest_mode_gruneisen_parameter": 1.55, "least_gruneisen_parameter_of_modes_from_50_cm-1": -0.5, "modes": [{"frequency_cm-1": 75, "symmetry": "B", "allowed_in": "Raman and infrared", "gruneisen_parameter": -0.5, "slope_cm-1_per_GPa": -0.4, "kinetic_energy_and_motion": "Cu 68%"}, {"frequency_cm-1": 82, "symmetry": "A", "allowed_in": "Raman and infrared", "gruneisen_parameter": -0.1, "slope_cm-1_per_GPa": -0.1, "kinetic_energy_and_motion": "Cu 70%"}, {"frequency_cm-1": 97, "symmetry": "B", "allowed_in": "Raman and infrared", "gruneisen_parameter": 0.7, "slope_cm-1_per_GPa": 0.8, "kinetic_energy_and_motion": "Cu 52%, Ga 32%"}, {"frequency_cm-1": 103, "symmetry": "A", "allowed_in": "Raman and infrared", "gruneisen_parameter": 1.1, "slope_cm-1_per_GPa": 1.4, "kinetic_energy_and_motion": "Cu 72%, Ga 18%"}, {"frequency_cm-1": 111, "symmetry": "B", "allowed_in": "Raman and infrared", "gruneisen_parameter": 0.2, "slope_cm-1_per_GPa": 0.3, "kinetic_energy_and_motion": "Ga 51%, Cu 25%"}, {"frequency_cm-1": 118, "symmetry": "A", "allowed_in": "Raman and infrared", "gruneisen_parameter": 0.6, "slope_cm-1_per_GPa": 0.8, "kinetic_energy_and_motion": "Ga 56%, Cu 31%"}, {"frequency_cm-1": 155, "symmetry": "A", "allowed_in": "Raman and infrared", "gruneisen_parameter": 2.0, "slope_cm-1_per_GPa": 3.7, "kinetic_energy_and_motion": "Cu 55%, Ga 24%, Se 19%"}, {"frequency_cm-1": 168, "symmetry": "B", "allowed_in": "Raman and infrared", "gruneisen_parameter": 2.0, "slope_cm-1_per_GPa": 4.2, "kinetic_energy_and_motion": "Cu 49%, Ga 41%"}, {"frequency_cm-1": 185, "symmetry": "B", "allowed_in": "Raman and infrared", "gruneisen_parameter": 2.33, "slope_cm-1_per_GPa": 5.3, "kinetic_energy_and_motion": "Se 68%, Cu 28%"}, {"frequency_cm-1": 192, "symmetry": "A", "allowed_in": "Raman and infrared", "gruneisen_parameter": 1.24, "slope_cm-1_per_GPa": 2.9, "kinetic_energy_and_motion": "Ga 58%, Cu 26%"}, {"frequency_cm-1": 241, "symmetry": "A", "allowed_in": "Raman and infrared", "gruneisen_parameter": 1.28, "slope_cm-1_per_GPa": 3.8, "kinetic_energy_and_motion": "Ga 46%, Se 43%"}, {"frequency_cm-1": 241, "symmetry": "B", "allowed_in": "Raman and infrared", "gruneisen_parameter": 1.47, "slope_cm-1_per_GPa": 4.3, "kinetic_energy_and_motion": "Se 50%, Ga 37%"}, {"frequency_cm-1": 268, "symmetry": "A", "allowed_in": "Raman and infrared", "gruneisen_parameter": 2.26, "slope_cm-1_per_GPa": 7.4, "kinetic_energy_and_motion": "S 80%, Cu 16%; stretches Cu–S"}, {"frequency_cm-1": 268, "symmetry": "B", "allowed_in": "Raman and infrared", "gruneisen_parameter": 2.11, "slope_cm-1_per_GPa": 7.0, "kinetic_energy_and_motion": "S 72%; stretches Cu–S"}, {"frequency_cm-1": 288, "symmetry": "B", "allowed_in": "Raman and infrared", "gruneisen_parameter": 1.69, "slope_cm-1_per_GPa": 6.0, "kinetic_energy_and_motion": "S 92%; stretches Cu–S"}, {"frequency_cm-1": 312, "symmetry": "A", "allowed_in": "Raman and infrared", "gruneisen_parameter": 1.54, "slope_cm-1_per_GPa": 5.9, "kinetic_energy_and_motion": "S 83%, Ga 15%; stretches Ga–S and Cu–S"}, {"frequency_cm-1": 322, "symmetry": "B", "allowed_in": "Raman and infrared", "gruneisen_parameter": 1.62, "slope_cm-1_per_GPa": 6.4, "kinetic_energy_and_motion": "S 70%, Ga 28%; stretches Ga–S"}, {"frequency_cm-1": 337, "symmetry": "A", "allowed_in": "Raman and infrared", "gruneisen_parameter": 1.59, "slope_cm-1_per_GPa": 6.6, "kinetic_energy_and_motion": "S 79%, Ga 20%; stretches Ga–S"}, {"frequency_cm-1": 342, "symmetry": "B", "allowed_in": "Raman and infrared", "gruneisen_parameter": 1.43, "slope_cm-1_per_GPa": 6.0, "kinetic_energy_and_motion": "S 94%; stretches Ga–S"}, {"frequency_cm-1": 345, "symmetry": "A", "allowed_in": "Raman and infrared", "gruneisen_parameter": 1.56, "slope_cm-1_per_GPa": 6.6, "kinetic_energy_and_motion": "S 80%, Ga 19%; stretches Ga–S"}, {"frequency_cm-1": 350, "symmetry": "B", "allowed_in": "Raman and infrared", "gruneisen_parameter": 1.55, "slope_cm-1_per_GPa": 6.7, "kinetic_energy_and_motion": "S 82%, Ga 18%; stretches Ga–S"}], "bulk_modulus_GPa": 81, "percent_change_of_axes_for_1_percent_of_volume": {"a": 0.32, "b": 0.34, "c": 0.34}}, "ground_state": {"method": "r²SCAN", "program": "dft", "energy_above_hull_meV_per_atom": 5, "magnetic_order": "none"}, "notes_on_the_results": {"notes": ["A separate calculation of its harmonic spectrum, by frozen waves, found no imaginary mode at its own wavevectors."]}, "run_times": {"this_property": ["r²SCAN relaxation in a fixed cell, 7 runs (8 atoms, 245 k-points): from 15 s (3 steps) to 45 s (4 steps) on 16 vCPUs, summing to 2.9 min.", "r²SCAN DFPT Γ-point phonons with their ground state, 3 runs (8 atoms, 128 k-points): 26 to 56 s each on 16 vCPUs, summing to 1.9 min.", "Together these used 77 vCPU-minutes."]}}